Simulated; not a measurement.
{"formula": "Ca6Ni2In", "space_group": "Immm", "property": "plasma frequency and Fermi velocity", "method": {"name": "r²SCAN", "program": "The DFT code and BoltzTraP2 26.3.1", "known_error": "In our tests on 28 metals, its plasma frequencies missed the measured ones by 13% in the median and were mostly too high, most of all in the magnets Fe and FeSn, at 1.7 and 2.6 times the measured."}, "notes": ["BoltzTraP2 interpolated the bands from 476 irreducible k-points. The sums over the Fermi surface are at 300 K, without spin–orbit coupling. The plasma frequency is Drude's, unscreened. All electrons are taken to have one mean free path λ, which isn't calculated. Correlations that make electrons heavier are left out.", "These are the figures of the magnetic order that is given, and can change much with that order.", "The remaining notes are on the crystal's structure and ground state.", "r²SCAN can give a metal moments that are too large, or that the real one lacks, and can choose the wrong order."], "structure": {"cell": {"a": 9.672, "b": 9.929, "c": 10.702}, "sites": [["Ca", "8l", 0, 0.2981, 0.2326], ["Ca", "8m", 0.1939, 0, 0.1759], ["Ca", "8n", 0.2919, 0.3163, 0], ["Ni", "4g", 0, 0.1172, 0], ["Ni", "4i", 0, 0, 0.3937], ["In", "2b", 0, 0.5, 0.5], ["In", "2d", 0.5, 0, 0.5]], "relaxed_in": "r²SCAN", "starting_structure": "a calculated one from the Alexandria database"}, "values": {"plasma_frequency_eV": 2.36, "rms_fermi_velocity_1e5_m_per_s": 3.17, "resistivity_times_mean_free_path_1e-16_ohm_m2": 31.1, "lowest_plasma_frequency_eV": 1.74, "highest_plasma_frequency_eV": 2.88, "resistivity_times_mean_free_path_along_best_axis_1e-16_ohm_m2": 23.1, "resistivity_times_mean_free_path_along_worst_axis_1e-16_ohm_m2": 47.3, "spin_polarisation_of_current_percent": -27}, "ground_state": {"method": "r²SCAN", "program": "dft", "energy_above_hull_meV_per_atom": 58, "magnetic_order": "ferromagnetic"}, "notes_on_the_results": {"notes": ["The plasma frequency is 2.88 eV along b, 2.33 along a and 1.74 along c, with a root mean square of 2.36.", "The resistivity times λ is 23.1 × 10⁻¹⁶ Ω m² along b, 31.3 along a and 47.3 along c, with a harmonic mean of 31.1.", "The mean plasma frequency is 1.42 eV for the majority spin and 1.89 eV for the minority spin, which add in squares. In these sums the two spins have 0.20 and 0.41 states per eV and atom, with root-mean-square velocities of 3.33 and 3.09 × 10⁵ m/s. With one relaxation time, the current's spin polarisation is 27%, in favour of the minority spin."]}, "run_times": {"this_property": ["r²SCAN single point with band energies, 7 runs (18 atoms, 192 k-points, spin-polarised): from 41 s (bands at 38 k-points) to 3.9 min (bands at 320 k-points) on 16 vCPUs, summing to 17 min.", "BoltzTraP2, band interpolation and Boltzmann transport, 4 runs (18 atoms, 19 bands): from 4 s (74 irreducible k-points) to 8 s (476 irreducible k-points) on 4 vCPUs (AMD EPYC), summing to 21 s.", "Together these used 4.4 vCPU-hours."]}}